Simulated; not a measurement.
{"formula": "RhSi", "space_group": "P2_1/c", "property": "relaxed structure and ground state", "method": {"name": "revPBE+D3", "program": "dft", "in_general": "The crystal is relaxed with density functional theory in a plane-wave PAW code, using revPBE+D3, with spin. That is revPBE, a GGA functional, with the D3(BJ) correction for dispersion forces. DFT starts from a learned potential's guess (PET-MAD or PET-OMat) where that lies near the starting structure, and from the starting structure too where the guess goes far. A few collinear magnetic orders are tried wherever a moment survives, and the relaxation keeps the starting symmetry unless such an order lowers it. All this is at 0 K, for perfectly ordered crystals, without zero-point energy, spin–orbit coupling or a Hubbard U."}, "structure": {"cell": {"a": 4.555, "b": 4.568, "c": 5.453, "beta": 117.4}, "sites": [["Rh", "4e", 0.1989, 0.1484, 0.3933], ["Si", "4e", 0.2998, 0.6479, 0.5754]], "relaxed_in": "revPBE+D3", "starting_structure": "a measured one from the Crystallography Open Database", "before_relaxation": {"space_group": "P2_1/c", "cell": {"a": 4.588, "b": 4.568, "c": 5.535, "beta": 115.92}, "sites": [["Rh", "4e", 0.1994, 0.1499, 0.3994], ["Si", "4e", 0.303, 0.638, 0.606]]}}, "values": {"volume_Å3_per_atom": 12.59, "density_g_per_cm3": 8.64, "formation_energy_eV_per_atom": -0.973, "band_gap_eV": 0.0, "magnetic_order": "none"}, "measured": ["Measured at an unlisted temperature: a = 4.588 Å, b = 4.568 Å, c = 5.535 Å and β = 115.92° (Schellenberg et al., Journal of the Less-Common Metals 109, 261, 1985; COD 1540903). The relaxed volume is 3.5% smaller. In the measured cell, the relaxed fractional coordinates put every atom within 0.17 Å of its measured place."], "notes_on_the_results": {"notes": ["Relaxed RhSi: space group P2_1/c, 8 atoms in the primitive cell, 12.59 Å³ per atom, 8.64 g/cm³", "Neighbours: Rh has 7 Si at 2.40 to 2.74 Å and 6 Rh at 2.79 to 2.90 Å. Si has 7 Rh at 2.40 to 2.74 Å and 4 Si (1 at 2.69, 1 at 2.81 and 2 at 2.88 Å).", "DFT ends in this structure both from the starting structure and from a learned potential's guess.", "Formation energy: −0.973 eV per atom, from fcc Rh (space group Fm-3m) and Si (space group Fd-3m).", "Magnetism: no moments. No lower state came from starting with parallel spins.", "Band gap (revPBE+D3): none, as the valence and conduction bands overlap, by at least 0.44 eV. The density of states at the Fermi level, averaged over about 0.1 eV, is 0.07 per eV per atom."]}, "run_times": {"this_calculation": ["revPBE+D3 single point, 6 runs (8 atoms): from 6 s (336 k-points, light settings) to 14 s (864 k-points) on 4 vCPUs (AMD EPYC), summing to 50 s.", "revPBE+D3 relaxation (8 atoms, 350 k-points, 7 steps): 6 s on 16 vCPUs (AMD EPYC).", "revPBE+D3 relaxation (8 atoms, 150 k-points, 6 steps): 8 s on 4 vCPUs (AMD EPYC).", "revPBE+D3 single point with band energies, 2 runs (8 atoms, 440 k-points): 7 s (bands at 609 k-points) and 18 s (bands at 2,060 k-points) on 16 vCPUs.", "revPBE+D3 single point with band energies (8 atoms, 440 k-points, bands at 22 k-points): 8 s on 4 vCPUs (AMD EPYC).", "s-dftd3, D3 dispersion energies at several volumes (8 atoms): 1 s on 4 vCPUs (AMD EPYC).", "Together these used 13 vCPU-minutes."]}}